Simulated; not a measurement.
{"formula": "LuWO4", "space_group": "P2/c", "property": "lattice thermal conductivity", "of": {"temperature_K": 300}, "method": {"name": "the phonons' Boltzmann equation with three-phonon, four-phonon and isotope scattering but none by spins, and wave-like tunnelling between branches, on forces from r²SCAN+U", "program": "The DFT code, phono3py 4.13 and FourPhonon 1.3, with our own scripts for the force constants", "known_error": "In our test of r²SCAN near 300 K on 44 crystals that are bonded in three dimensions, it lay typically 13% above single crystals' measured values and 50% above polycrystals', and one in ten was off by a factor of 2. None of those was a metal or a magnet, or held hydrogen."}, "notes": ["The crystal is taken as perfectly ordered, and any mixing of its elements on one kind of site, as in a solid solution, would usually lower the conductivity, and greatly if their masses differ widely.", "The conductivity is a mean over directions, for the perfect lattice as it is at 0 K, whether or not that survives to this temperature.", "The force constants were fitted to the forces in 118 randomly displaced supercells, with Born charges found by perturbation theory with PBEsol+U, on the crystal as relaxed in that, with a U of 6.2 eV on W.", "The forces are those of the antiferromagnetic state that was calculated, at 0 K. Heat that the spins carry is left out, and so is their scattering of phonons. That scattering would lower the lattice's part, above all where the spins are disordered. In our test at 300 K, MnF₂, MnO and MnTe, and NiO and Fe₂O₃ with a U, came out at 0.7 to 1.4 times their measured conductivities, but Cr₂O₃ at 3.4 times.", "The strongest bonds set the cubic forces' share, which says little of a loosely held atom.", "The carriers' medians are weighted by the heat that each mode carries, and that of the free path needn't be the product of the other two. These medians follow whichever modes still carry the heat, so more scattering can raise them.", "Branches are counted from the lowest at each wavevector.", "The phonons' mesh has 729 wavevectors, and a listed mode's share of the heat is that of all its equivalent wavevectors together. The modes nearest Γ also stand for the longer waves that the mesh misses, so their shares, and those of the lowest frequencies, depend on the mesh.", "Tunnelling between branches is in the conductivity, and is left out of the shares of the heat and of the medians.", "The grains' walls are taken to scatter every phonon. The values by axis within one grain have the bulk crystal's tunnelling.", "The heat capacity and the diffusivity too are the vibrations' alone.", "Wavevectors q are in the reciprocal axes of the conventional cell.", "The values leave out spin–orbit coupling.", "The remaining notes are on the crystal's structure and ground state.", "The gap in r²SCAN+U may be too narrow, but a U on Mo or W can also open a gap in a crystal that is really a metal.", "The magnetic orders were compared without spin–orbit coupling, which is strong on W, and can change which is lowest.", "r²SCAN+U can choose the wrong magnetic order, or give one to a crystal that really has none.", "A U can give moments to a compound with one d electron that really has none, as it does the metal SrVO₃, and VO₂, whose ions really pair."], "caution": "The crystal's structure or ground state is in some doubt; see the notes after the results.", "values": {"conductivity_W_per_m_K": 6.6, "conductivity_by_axis_W_per_m_K": {"a": 7.5, "b": 4.5, "c": 7.7}, "principal_conductivities_W_per_m_K": [4.5, 7.2, 8.2], "isotopically_pure_conductivity_W_per_m_K": 6.6, "conductivity_in_100_nm_grains_W_per_m_K": 4.4, "conductivity_by_axis_within_one_100_nm_grain_W_per_m_K": {"a": 4.9, "b": 3.3, "c": 5.0}, "frequency_below_which_heat_is_carried_in_100_nm_grains_cm-1": {"50%": 79, "90%": 328}, "percent_of_heat_by_the_lowest_three_branches_in_100_nm_grains": 64, "lattice_thermal_diffusivity_mm2_per_s": 2.5, "isochoric_heat_capacity_MJ_per_m3_K": 2.69, "heat_carriers": {"median_free_path_nm": 34, "median_speed_km_per_s": 2.6, "median_lifetime_ps": 12, "percent_of_heat_capacity_that_carries_half_the_heat": 1.0}, "frequency_below_which_heat_is_carried_cm-1": {"50%": 60, "90%": 234}, "percent_of_heat_by_frequency_cm-1": {"0 to 50": 41, "50 to 100": 35, "100 to 150": 10, "150 to 200": 3, "200 to 250": 2, "250 to 300": 2, "300 to 350": 2, "350 to 400": 1, "over 400": 5}, "percent_of_heat_by_branch": {"1": 23, "2": 26, "3": 26, "4": 2, "5": 2, "6": 3, "7 to 36": 18}, "modes_that_carry_the_most_heat": [{"branch": 3, "at": "q = (0, 0, 1/9)", "equivalent_wavevectors": 2, "frequency_cm-1": 39, "speed_km_per_s": 5.4, "lifetime_ps": 78, "percent_of_heat": 5.2}, {"branch": 3, "at": "q = (1/9, 0, 0)", "equivalent_wavevectors": 2, "frequency_cm-1": 43, "speed_km_per_s": 5.7, "lifetime_ps": 60, "percent_of_heat": 4.8}, {"branch": 1, "at": "q = (0, 0, 1/9)", "equivalent_wavevectors": 2, "frequency_cm-1": 19, "speed_km_per_s": 2.8, "lifetime_ps": 100, "percent_of_heat": 1.9}, {"branch": 3, "at": "q = (1/9, 0, −1/9)", "equivalent_wavevectors": 2, "frequency_cm-1": 53, "speed_km_per_s": 5.2, "lifetime_ps": 31, "percent_of_heat": 1.8}, {"branch": 3, "at": "q = (0, 1/9, 1/9)", "equivalent_wavevectors": 4, "frequency_cm-1": 50, "speed_km_per_s": 4.8, "lifetime_ps": 16, "percent_of_heat": 1.5}, {"branch": 2, "at": "q = (1/9, 1/9, 0)", "equivalent_wavevectors": 4, "frequency_cm-1": 29, "speed_km_per_s": 2.8, "lifetime_ps": 46, "percent_of_heat": 1.5}, {"branch": 1, "at": "q = (1/9, 0, 0)", "equivalent_wavevectors": 2, "frequency_cm-1": 19, "speed_km_per_s": 2.6, "lifetime_ps": 79, "percent_of_heat": 1.4}, {"branch": 2, "at": "q = (1/9, 0, −1/9)", "equivalent_wavevectors": 2, "frequency_cm-1": 29, "speed_km_per_s": 2.9, "lifetime_ps": 72, "percent_of_heat": 1.3}], "heat_capacity_weighted_anharmonic_linewidth_percent_of_frequency": 2.1, "cubic_forces_at_classical_thermal_displacements_percent_of_harmonic": 14, "four_phonon_percent_of_heat_carrying_phonons_scattering": 4, "tunnelling_percent_of_conductivity": 5}, "structure": {"cell": {"a": 5.07, "b": 5.38, "c": 5.214, "beta": 96.29}, "sites": [["Lu", "2e", 0, 0.2348, 0.25], ["W", "2f", 0.5, 0.6978, 0.25], ["O", "4g", 0.2422, 0.0838, 0.6012], ["O", "4g", 0.2625, 0.4353, 0.9851]], "relaxed_in": "r²SCAN+U (U = 3 eV on W)", "starting_structure": "a calculated one from the Materials Project"}, "ground_state": {"method": "r²SCAN+U", "program": "dft", "energy_above_hull_meV_per_atom": 9, "magnetic_order": "antiferromagnetic"}, "notes_on_the_results": {"notes": ["The direction of the lowest principal value lies along b.", "The conductivity would be 5% higher without four-phonon scattering, and unchanged in the relaxation-time approximation.", "Our own correction for the longest sound waves, which phono3py's mesh samples poorly, gives 14% of the conductivity.", "Tunnelling isn't calculated again for the mean values without four-phonon scattering, with one isotope of each element and in grains, but is held at 0.30 W/(m K).", "By the fitted force constants, the lowest optical mode at Γ is 106 cm⁻¹, with 84% of its kinetic energy on Lu and 13% on W; and the lowest mode of the waves that double the cell, at q = (0, 1/2, 0), is 63 cm⁻¹, moving the atoms mostly along c, with 61% of its kinetic energy on W and 30% on Lu.", "A separate calculation of its harmonic spectrum, by frozen waves, found no imaginary mode at its own wavevectors.", "The remaining notes are on the crystal's structure and ground state.", "Learned potentials relaxed some other structures of this formula and put them higher, and DFT didn't calculate them, so one may still be lower.", "A U works against bonds between atoms of Mo or W, and favours moments in their place: in our tests with r²SCAN, it removed the pairs of MoO₂'s measured structure, and took the real La₂Mo₂O₇ from 9 to 67 meV per atom above the hull. Here such atoms have moments and lie near enough to bond, so those moments, the structure and any gap may be false, and the crystal may seem more stable than it is."]}, "run_times": {"this_property": ["Drawing of randomly displaced supercells: 2 s on 4 vCPUs (Intel Xeon).", "r²SCAN+U single point, 122 runs (spin-polarised): from 22 s (36 atoms, 12 k-points) to 2.0 min (60 atoms, 16 k-points) on 16 vCPUs (AMD EPYC), summing to 1.7 h.", "PBEsol+U single point, 5 runs (12 atoms, spin-polarised): from 9 s (36 k-points, light settings) to 52 s (72 k-points) on 4 vCPUs (AMD EPYC), summing to 2.6 min.", "PBEsol+U search for the lowest filling of the orbitals, 2 runs (12 atoms, 3×3×3 k-mesh, spin-polarised, light settings): 12 s to 2.1 min each on 4 vCPUs (AMD EPYC).", "PBEsol+U relaxation (12 atoms, 72 k-points, spin-polarised, 7 steps): 18 s on 16 vCPUs (AMD EPYC).", "PBEsol+U single point with band energies, 3 runs (12 atoms, 280 k-points, spin-polarised): from 19 s (bands at 30 k-points) to 28 s (bands at 148 k-points) on 16 vCPUs (AMD EPYC), summing to 66 s.", "PBEsol+U DFPT permittivity and Born charges with their ground state (12 atoms, 108 k-points, 144-point k-mesh for the field's response in a reduced basis, spin-polarised): 2.9 min on 16 vCPUs (AMD EPYC).", "phono3py and FourPhonon, phonon Boltzmann transport with three-phonon scattering and randomly sampled four-phonon processes, after a fit of force constants to given forces (12 atoms, 729 three-phonon q-points): 5.7 min on 16 vCPUs (Intel Xeon).", "Together these used 30 vCPU-hours."]}}